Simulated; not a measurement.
{"film": "amorphous In₂O₃", "defect": "an oxygen vacancy", "method": "Plane-wave PAW DFT in VASP 6.6.1, with the potentials In_d, Ga_d_GW, Zn, O and H, at 450 eV, in a periodic amorphous cell of about 72 metal atoms, made self-consistent at the one k-point (¼, ¼, ¼). Each run begins with a rough one in PBEsol, which in a charged cell gives a BRMIX warning, as it starts from neutral atoms. Every run is a single point at a structure that r²SCAN relaxed in our DFT code, in a cell that a learned potential had quenched. A defect's structure is a minimum from a search about one site. It needn't be the lowest there, nor its charge the stable one. The cell has one defect for about 100 O, and a uniform background cancels any charge. Its O are matched to the perfect film's by the least movement, which also names any vacant site, and a distance from the defect is from the nearest of that site and its H. The O K edge is the absorption of X-rays by one O's 1s electron, in the dipole approximation, as the mean of three polarisations. The cell is made self-consistent, without spin, with a whole 1s electron or half of one taken from that O and from the cell, in the meta-GGA r²SCAN or LAK. With that density held, the empty levels are found at four special k-points. A line's energy is its level, plus the cost in total energy of the whole hole in the same functional, plus one constant for each method, which puts crystalline ZnO's highest peak at 537.6 eV, the median of seven published spectra, which span 1.1 eV. Lines are Gaussians, 1 eV wide at half height, and there are no vibrations or excitations of a second electron. Everything is for 528 to 548 eV. The edge is where the cross-section first reaches 0.25 Mb, the mean energy is weighted by it, and a peak is a maximum that stands out by 3% of the highest. An initial-state shift is the depth of r²SCAN's 1s level with no hole, less the mean in the perfect cell. For that, the levels of the half of the atoms that lie furthest from the defect are aligned with the perfect cell's. The O is the hydroxyl's, or at a vacancy the one within 4 Å whose level the vacancy changes most, up or down. It's compared with the O at the same site of the perfect film. A film's spectrum would be the mean over all its O. In, Ga and Zn count as bonded to O within 2.65, 2.35 and 2.5 Å, and to H within 2.45, 2.2 and 2.25, and H to O within 1.3.", "film's_making": "The film is modelled by 7 cubic, periodic and stoichiometric cells of 180 atoms, with no surface and no hydrogen of their own. A learned potential cooled each from a melt, at 30 K/ps from 1,900 to 700 K, at no pressure. Most compositions were cooled more slowly, but those like this one then tend to crystallise. 5 more of this film's cells were dropped for beginning to crystallise. r²SCAN relaxed the cells to zero pressure, though a cube keeps a shear stress of about 1 GPa, and aged them: it put a vacancy (neutral, and +2) or a proton at each O, or a hydride beside each metal atom, relaxed, undid that and relaxed again, and kept any form that was over 0.04 eV lower with no O–O or metal–metal bond. A wider search can still find lower ones. A sputtered or ALD film isn't made so, and its structure may differ.", "known_errors": "At three sites in r²SCAN with a whole hole, a 3×3×3 mesh in place of the four k-points changed the cross-section by 1% on average, and moved the edge and peaks by at most 0.1 eV, though a faint peak can come or go. No larger cell was tried, and no second code has repeated a spectrum.", "lab_check": "Six measured peaks of crystalline β-Ga₂O₃, In₂O₃ and Mg(OH)₂ were compared with our nearest ones. On the scale that we had fixed beforehand, from the highest peaks of ZnO and MgO, r²SCAN's with a whole hole were 1.0 eV off on average, or 30% of the peaks' spacing, which misses our bar of 15%. That matched different peaks of MgO, so after seeing the spectra we set the scale here on ZnO alone. On it the miss is 0.5 eV (15%) with a whole hole in either functional, which is no fresh test. Half a hole does as well on the oxides, but gives no separate first peak in the hydroxide. The heights weren't checked, and we found no measured spectrum of a film like these or of a defect.", "series": "O K edges: oxygen vacancies in amorphous In₂O₃", "cell": {"name": "cell 7, site 157", "atoms_with_no_defect": "In72 O108", "side_Å": 13.59, "film's_density_g/cm³": 6.77}, "charge": "0", "metals_about_the_vacant_site_in_the_perfect_film": "In3", "atoms_within_4_Å_of_the_defect_or_described_below,_by_their_numbers_in_this_cell,_xyz_in_Å": "the vacant site: 0.00 0.00 0.00; In 24: 1.02 -1.09 -1.10; O 83: -0.58 1.70 -0.62; In 25: -0.63 -1.56 1.12; In 50: 0.29 1.99 1.18; In 35: -2.18 0.55 -1.07; O 81: -2.49 -0.87 0.34; O 148: 1.73 -1.60 1.36; O 96: 1.04 0.52 -2.70; O 128: -0.84 1.12 2.68; O 79: 2.10 1.40 2.02; In 56: 0.67 2.56 -2.10; O 103: 1.68 3.10 -0.25; O 173: -1.93 0.16 -3.09; O 163: -0.79 -3.55 0.37; O 139: 0.12 -2.42 -2.75; O 144: -0.60 -2.00 3.17; O 167: 2.77 -1.66 -2.10", "about_this_form": ["In r²SCAN this form's highest filled level lies over the conduction edge or within 0.3 eV of it, so in a larger cell the band may take its electrons.", "The film doesn't go back once this defect is undone, so its changes include a lasting rearrangement."], "O": "atom 96", "is": "the most changed O within 4 Å", "neighbours_(and_how_many_O_each_metal_has)": "In at 2.15 Å (5 O), In at 2.16 Å (5 O), In at 2.27 Å (4 O), In at 2.33 Å (6 O)", "from_the_defect_Å": 2.94, "in_the_perfect_film": "In at 2.07 Å (5 O), In at 2.08 Å (5 O), In at 2.22 Å (6 O)", "moved_from_there_Å": 0.4, "initial-state_shift_in_r²SCAN_eV": 0.4, "of_which_the_change_from_the_perfect_film_eV": 0.85, "absorption_in_the_perfect_film": {"cross-section_in_Mb_at_every_0.5_eV_from_528_eV": {"r²SCAN, whole hole": "0.00 0.00 0.00 0.01 0.05 0.12 0.25 0.43 0.63 0.84 0.90 0.82 0.67 0.55 0.52 0.54 0.60 0.74 0.88 0.86 0.73 0.65 0.63 0.57 0.50 0.44 0.39 0.34 0.31 0.30 0.29 0.25 0.24 0.25 0.28 0.31 0.35 0.37 0.38 0.40 0.40", "r²SCAN, half a hole": "0.00 0.00 0.01 0.04 0.09 0.17 0.27 0.41 0.59 0.79 0.95 0.94 0.77 0.66 0.61 0.60 0.70 0.89 1.02 0.99 0.89 0.87 0.85 0.77 0.67 0.59 0.52 0.45 0.41 0.38 0.32 0.28 0.28 0.30 0.32 0.36 0.38 0.39 0.41 0.42 0.42", "LAK, whole hole": "0.00 0.00 0.00 0.02 0.06 0.14 0.28 0.45 0.64 0.83 0.85 0.77 0.67 0.56 0.53 0.55 0.62 0.75 0.87 0.83 0.69 0.61 0.58 0.52 0.47 0.43 0.38 0.33 0.30 0.29 0.28 0.25 0.25 0.26 0.29 0.32 0.35 0.37 0.37 0.39 0.38"}, "peaks_in_eV_(and_Mb)": {"r²SCAN, whole hole": "532.9 (0.90), 537.2 (0.90)", "r²SCAN, half a hole": "533.2 (0.97), 537.1 (1.03)", "LAK, whole hole": "532.8 (0.86), 537.1 (0.88)"}, "edge_eV": {"r²SCAN, whole hole": 531.0, "r²SCAN, half a hole": 530.9, "LAK, whole hole": 530.91}, "mean_energy_eV": {"r²SCAN, whole hole": 538.04, "r²SCAN, half a hole": 538.15, "LAK, whole hole": 538.0}}, "absorption_with_the_defect": {"cross-section_in_Mb_at_every_0.5_eV_from_528_eV": {"r²SCAN, whole hole": "0.00 0.00 0.00 0.00 0.02 0.07 0.15 0.31 0.54 0.78 0.98 0.97 0.78 0.60 0.60 0.73 0.79 0.76 0.75 0.71 0.74 0.79 0.70 0.54 0.44 0.41 0.39 0.36 0.32 0.30 0.27 0.26 0.27 0.26 0.26 0.27 0.28 0.31 0.34 0.38 0.40", "r²SCAN, half a hole": "0.00 0.00 0.00 0.03 0.08 0.13 0.23 0.41 0.58 0.81 1.00 0.99 0.81 0.70 0.74 0.85 0.90 0.92 0.91 0.92 0.97 0.96 0.85 0.72 0.62 0.56 0.51 0.46 0.41 0.37 0.33 0.31 0.30 0.30 0.30 0.30 0.32 0.34 0.38 0.41 0.42", "LAK, whole hole": "0.00 0.00 0.00 0.00 0.03 0.09 0.17 0.34 0.56 0.78 0.95 0.92 0.72 0.58 0.62 0.76 0.76 0.72 0.71 0.68 0.69 0.74 0.67 0.51 0.43 0.40 0.38 0.35 0.32 0.29 0.28 0.27 0.27 0.26 0.27 0.27 0.29 0.32 0.35 0.38 0.39"}, "peaks_in_eV_(and_Mb)": {"r²SCAN, whole hole": "533.2 (1.01), 535.9 (0.79), 538.5 (0.79)", "r²SCAN, half a hole": "533.2 (1.02), 538.2 (0.98)", "LAK, whole hole": "533.1 (0.97), 535.7 (0.78), 538.5 (0.74)"}, "edge_eV": {"r²SCAN, whole hole": 531.35, "r²SCAN, half a hole": 531.05, "LAK, whole hole": 531.26}, "mean_energy_eV": {"r²SCAN, whole hole": 537.96, "r²SCAN, half a hole": 538.0, "LAK, whole hole": 537.97}}, "change_from_the_perfect_film_eV": {"edge": {"r²SCAN, whole hole": 0.35, "r²SCAN, half a hole": 0.15, "LAK, whole hole": 0.35}, "mean energy": {"r²SCAN, whole hole": -0.08, "r²SCAN, half a hole": -0.15, "LAK, whole hole": -0.04}}, "run_times": ["r²SCAN ground state, with core levels and field gradients, in VASP, 2 runs (179 to 180 atoms): 506 to 759 s each on 16 vCPUs (AMD EPYC, Intel Xeon).", "r²SCAN single point with a core hole, and its absorption at that density, in VASP, 2 runs (179 to 180 atoms): 2,173 to 2,307 s each on 16 vCPUs (AMD EPYC, Intel Xeon).", "r²SCAN single point with half a core hole, and its absorption at that density, in VASP, 2 runs (179 to 180 atoms): 2,235 to 2,327 s each on 16 vCPUs (AMD EPYC, Intel Xeon).", "LAK single point with a core hole, and its absorption at that density, in VASP, 2 runs (179 to 180 atoms): 2,067 to 3,543 s each on 16 vCPUs (AMD EPYC, Intel Xeon).", "LAK ground state, with core levels and field gradients, in VASP, 2 runs (179 to 180 atoms): 850 to 981 s each on 16 vCPUs (AMD EPYC)."]}